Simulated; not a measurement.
{"formula": "Sc2Pt3In", "space_group": "P-3m1", "property": "electric field gradients and quadrupole couplings", "method": {"name": "r²SCAN", "program": "dft", "known_error": "In our tests on 74 crystals, 83 quadrupole couplings of various elements lay typically 10% from the measured ones, and within 25% four times in five, though small ones can be far off."}, "notes": ["Spin–orbit coupling is left out, which can move the gradients at and beside Pt and In. In our tests it moved some heavy elements' by next to nothing, and Bi's in Bi₂Se₃ by over half."], "caution": "Some of these results are doubtful; see the notes after them.", "structure": {"cell": {"a": 4.629, "c": 11.391}, "sites": [["Sc", "1a", 0, 0, 0], ["Sc", "1b", 0, 0, 0.5], ["Sc", "2d", "1/3", "2/3", 0.1724], ["Pt", "2c", 0, 0, 0.2439], ["Pt", "2d", "1/3", "2/3", 0.4229], ["Pt", "2d", "1/3", "2/3", 0.9265], ["In", "2d", "1/3", "2/3", 0.6691]], "relaxed_in": "r²SCAN", "starting_structure": "a calculated one from the Alexandria database"}, "values": {"sites": null}, "ground_state": {"method": "r²SCAN", "program": "dft", "energy_above_hull_meV_per_atom": 8, "magnetic_order": "none"}, "notes_on_the_results": {"notes": ["The gradients are for atoms at rest. Vzz is the tensor's principal value of largest size, in 10²¹ V/m², and η its asymmetry. A site's number counts its element's sites in the structure's order. None is given as a value, since a gradient at Pt didn't settle.", "At Pt1, Vzz = +6.05 along c (towards a neighbouring Sc) and η = 0.", "The gradient at Pt2 didn't settle, since its Vzz of about +0.20 changes by 0.05 on a coarser mesh of k-points.", "At Pt3, Vzz = −2.14 along c (along its bonds to In and Sc) and η = 0. A coarser mesh of k-points changes it by 8%.", "By Löwdin's projections, Pt1's d orbitals hold 9.09 electrons, and dxy + dx²−y² − (dxz + dyz)/2 − dz² is −0.01, with z along the axis of Vzz; Pt3's d orbitals hold 9.06 electrons, and dxy + dx²−y² − (dxz + dyz)/2 − dz² is +0.01, with z along the axis of Vzz. These counts move charge from anions to cations, so they compare only between sites with like neighbours, and to about 0.03 electron. A positive imbalance makes Vzz more positive, but uneven p orbitals, which aren't counted, often outweigh it.", "Vzz at other sites: Sc1 −0.10, Sc2 +2.30, Sc3 −0.61, In +0.29. Vzz at In is unsure, since it changes much with the k-points.", "At another element's site that isn't called unsure, a coarser mesh of k-points may change the gradient by up to a quarter, or by 0.04 × 10²¹ V/m² where it is small.", "The remaining notes are on the crystal's structure and ground state.", "The crystal lies 8 meV per atom above another structure of this formula, one from our own calculations in space group P-3m1 too but with its atoms arranged differently."]}, "run_times": {"this_property": ["r²SCAN single point with electric field gradients (12 atoms, 1,125 k-points, 800 eV cutoff): 49 s on 16 vCPUs (AMD EPYC).", "r²SCAN single point with electric field gradients (12 atoms, 540 k-points, 800 eV cutoff): 65 s on 4 vCPUs (AMD EPYC).", "r²SCAN single point (12 atoms, 540 k-points): 31 s on 4 vCPUs (AMD EPYC).", "Together these used 19 vCPU-minutes."]}}